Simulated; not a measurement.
{"formula": "PrZr3F15", "space_group": "R3m", "property": "piezoelectric response", "method": {"name": "r²SCAN, from the Berry phases and stresses of strained cells, the Born charges and the vibrations at Γ, at 0 K", "program": "our DFT code", "known_error": "In our tests of r²SCAN on three crystals like wurtzite, d₃₃ was 2 to 20% from the measured one, and a soft crystal's coefficients, or those whose electrons' and atoms' parts largely cancel, can be much further off; none of those tests used our PAW files with 4f in the core."}, "notes": ["The coefficients are the independent ones of one domain, in Voigt's notation, with x along a and y in the plane of a and b. e is for a held strain, and d for a free crystal. Both change sign in the inverted crystal.", "The remaining notes are on the crystal's structure and ground state.", "Pr is calculated as trivalent, with its 4f electrons held in the core, so their moment and levels are left out. Its PAW file is pslibrary's, regenerated with an added f projector that was set by agreement with VASP.", "Pr's filled 4f level can really lie above the anions' bands, and narrow the gap greatly.", "The gap in r²SCAN is usually too narrow, unless a real 4f level lies inside it."], "caution": "Some of these results are doubtful; see the notes after them.", "structure": {"cell": {"a": 12.355, "c": 6.183}, "sites": [["Pr", "3a", 0, 0, 0.0016], ["Zr", "9b", 0.1439, 0.8561, 0.496], ["F", "9b", 0.0741, 0.9259, 0.2868], ["F", "9b", 0.0794, 0.9206, 0.7359], ["F", "9b", 0.2197, 0.7803, 0.6797], ["F", "18c", 0.0803, 0.3748, 0.2725]], "relaxed_in": "r²SCAN", "starting_structure": "a measured one from the Crystallography Open Database"}, "values": {"largest_longitudinal_e_C_per_m2": null, "largest_longitudinal_d_pC_per_N": null, "largest_shear_d_pC_per_N": null, "size_of_hydrostatic_d_pC_per_N": null, "largest_longitudinal_g_mV_m_per_N": null, "largest_thickness_coupling_k2_percent": null, "largest_shear_thickness_coupling_k2_percent": null, "largest_clamped_film_e31f_C_per_m2": null, "largest_harvesting_figure_GPa": null, "e_C_per_m2": null, "d_pC_per_N": null}, "ground_state": {"method": "r²SCAN", "program": "our DFT code", "energy_above_hull_meV_per_atom": 16, "magnetic_order_without_4f_moments": "none"}, "notes_on_the_results": {"notes": ["The numbers that follow are only as calculated, and are too unsure to count as results. A small error in the forces would change the coefficients e by more than a quarter, mostly through the vibration at 26 cm⁻¹. That vibration's kinetic energy is 93% F.", "Piezoelectric stress coefficients, with x along a and y in the plane of a and b: e₁₅ = −0.03, e₂₂ = −0.36, e₃₁ = 0.00 and e₃₃ = 0.35 C/m². Strain coefficients, for a free crystal, as calculated but too unsure to count: d₁₅ = 3.3, d₂₂ = −4.1, d₃₁ = −2.3 and d₃₃ = 6.5 pC/N.", "Elastic constants, with the atoms free and no field: C₁₁ = 146, C₁₂ = 42.2, C₁₃ = 67.2, C₃₃ = 101, C₄₄ = 32.6 and C₁₄ = −17.3 GPa.", "The longitudinal e is largest in size along (x, y, z) = (0.00, 1.00, 0.06), at −0.37 C/m². Of that, +0.03 comes from the electrons with the atoms held, and −0.40 from the atoms' shifts.", "A plate's most nearly longitudinal thickness vibration has a coupling k² of up to 1.5%, with the plate's normal along c. Along it, the static permittivity with the cell held is 8.7, and the stiffness against stretching is 101 GPa. A shear thickness vibration's k² is too unsure to count as a result, since a small error in the forces would change it by more than a quarter.", "In a film that its substrate holds in the plane, the transverse coefficient e₃₁,f, which is the charge on its faces for a stretch in the plane, is up to 0.48 C/m² in size, with the film's normal along (x, y, z) = (0.00, 0.99, 0.13). With that normal, e₃₁,f is +0.48 C/m² for a stretch along (x, y, z) = (1.00, 0.00, 0.00), against +0.21 for one across that. Of the +0.48, −0.06 comes from the electrons with the atoms held, and +0.54 from the atoms' shifts, to which the vibration at 115 cm⁻¹ (56% Zr, 26% F and 18% Pr, by kinetic energy) gives +0.28. Its square over the permittivity is too unsure to count as a result, since a small error in the forces would change that by more than a quarter.", "The strain coefficients d are too unsure to count one by one, since together they would change by more than a quarter with C₁₁, C₂₂, … C₆₆ each 1 GPa stiffer and the vibrations stiffer by their likely error. Most of that change comes from the vibrations, the lowest of which is at 26 cm⁻¹. So stiffened, the largest shear coefficient would be 12.6 pC/N. The largest longitudinal d is less sensitive, and is 6.5 pC/N in size, with the field along c. A plate's largest voltage coefficient g is less sensitive, and is 82.1 mV m/N in size, with the field along c. The hydrostatic coefficient, which is the polarisation that an equal pressure on all sides gives, is less sensitive, and is 1.8 pC/N in size. For a field along the polar axis, in whichever sense gives the larger result, the least of the three principal strain coefficients is −2.3 pC/N.", "Those oversensitive figures came out as follows: the shear k² 2.4%, e₃₁,f²/ε 1.9 GPa and the largest shear coefficient 9.2 pC/N.", "The lowest vibration at Γ, at 26 cm⁻¹, is too near zero to tell whether the crystal would distort."]}, "run_times": {"this_property": ["Our DFT code, r²SCAN DFPT Γ-point phonons, permittivity and Born charges with their ground state (19 atoms, 54 k-points): 8.0 min on 16 vCPUs (AMD EPYC).", "Our DFT code, r²SCAN single point with Berry-phase polarisation, 5 runs (19 atoms, 4×4×4 k-mesh): 9 to 15 s each on 4 vCPUs (AMD EPYC), summing to 65 s.", "Together these used 2.2 vCPU-hours."]}}